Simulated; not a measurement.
{"formula": "FeSb3(PO4)4", "space_group": "Pm", "property": "Mössbauer parameters", "of": {"nucleus": "121Sb"}, "method": {"name": "r²SCAN", "program": "dft", "known_error": "In our tests its isomer shifts missed 16 measured ones by 0.5 mm/s on average, and its quadrupole couplings missed 83 measured ones of various elements, three of them Sb's, by 10% in the median."}, "notes": ["The parameters are for atoms at rest. Velocities are for the γ ray of 37.13 keV. They are calculated without the U, on the structure and in the magnetic order that r²SCAN+U gave. The coupling is eQVzz, for the ground level's tabulated quadrupole moment Q of −543 mb (Stone, IAEA, INDC(NDS)-0833, 2021). A site's number counts its element's sites in the structure's order.", "The hyperfine field rests on the calculated magnetic order, leaves out its orbital and dipolar parts, and isn't given as a value. At Sb in Pd₂MnSb it was 15% too large (Phys. Rev. C 13, OSTI 7362589).", "The isomer shift is against InSb, from the density at the nucleus by a straight line that is fitted to the measured shifts of 16 sites. In our tests that line put InSb itself at +0.47 mm/s, and not at zero. How well it ranks similar crystals hasn't been tested.", "Spin–orbit coupling is left out, which can move the gradients at and beside Sb. In our tests it moved some heavy elements' by next to nothing, and Bi's in Bi₂Se₃ by over half.", "The gradients are those of the magnetic state, whose order, uneven filling of the orbitals or slight distortion can give a site a gradient or an asymmetry that the structure's symmetry forbids.", "The remaining notes are on the crystal's structure and ground state.", "In our tests on oxides, the gap in r²SCAN with a U missed measured ones by 0.5 eV on average, and was about as often too wide as too narrow.", "r²SCAN+U can choose the wrong magnetic order, or give one to a crystal that really has none."], "caution": "The crystal's structure or ground state is in some doubt; see the notes after the results.", "structure": {"cell": {"a": 4.98, "b": 6.547, "c": 9.931, "beta": 96.98}, "sites": [["Fe", "1a", 0.2175, 0, -0.016], ["Sb", "1a", 0.2869, 0, 0.4296], ["Sb", "1b", 0.7923, 0.5, 0.0955], ["Sb", "1b", 0.8832, 0.5, 0.5804], ["P", "1a", 0.8098, 0, 0.1634], ["P", "1a", 0.8918, 0, 0.6725], ["P", "1b", 0.2288, 0.5, 0.885], ["P", "1b", 0.2853, 0.5, 0.3599], ["O", "1a", 0.1636, 0, 0.6091], ["O", "1a", 0.5024, 0, 0.1404], ["O", "1a", 0.9006, 0, 0.3168], ["O", "1a", 0.9753, 0, 0.8258], ["O", "1b", 0.2202, 0.5, 0.7293], ["O", "1b", 0.1708, 0.5, 0.2103], ["O", "1b", 0.5893, 0.5, 0.3687], ["O", "1b", 0.9269, 0.5, 0.9149], ["O", "2c", 0.3673, 0.3041, 0.9456], ["O", "2c", 0.1703, 0.3198, 0.4392], ["O", "2c", 0.7274, 0.1895, 0.626], ["O", "2c", 0.9382, 0.1785, 0.0911]], "relaxed_in": "r²SCAN+U (U = 2.5 eV on Fe)", "starting_structure": "a calculated one from the Materials Project"}, "values": {"sites": {"Sb1": {"isomer_shift_mm_per_s": -6.09, "quadrupole_coupling_mm_per_s": 15.01, "Vzz_1e21_V_per_m2": -34.2, "asymmetry": 0.17, "Vzz_axis": "at 34° to its shortest bond (to O)", "contact_hyperfine_field_T": null}, "Sb2": {"isomer_shift_mm_per_s": -7.24, "quadrupole_coupling_mm_per_s": 13.65, "Vzz_1e21_V_per_m2": -31.1, "asymmetry": 0.18, "Vzz_axis": "at 33° to its shortest bond (to O)", "contact_hyperfine_field_T": null}, "Sb3": {"isomer_shift_mm_per_s": -11.85, "quadrupole_coupling_mm_per_s": -7.47, "Vzz_1e21_V_per_m2": 17.0, "asymmetry": 0.34, "Vzz_axis": "at 85° to its shortest bond (to O)", "contact_hyperfine_field_T": null}}, "mean_isomer_shift_mm_per_s": -8.39}, "ground_state": {"method": "r²SCAN+U", "program": "dft", "energy_above_hull_meV_per_atom": 73, "magnetic_order": "antiferromagnetic"}, "notes_on_the_results": {"notes": ["At Sb1 the calculation gives a contact hyperfine field of size 2.5 T.", "At Sb2 the calculation gives a contact hyperfine field of zero.", "At Sb3 the calculation gives a contact hyperfine field of zero.", "By Löwdin's projections, Sb1's valence shell holds 1.76 s and 1.68 p electrons, of which the p orbital along the axis of Vzz holds 0.73 electrons, and the two across it 0.47 each on average; Sb2's valence shell holds 1.79 s and 1.65 p electrons, of which the p orbital along the axis of Vzz holds 0.69 electrons, and the two across it 0.48 each on average; Sb3's valence shell holds 1.92 s and 1.46 p electrons, of which the p orbital along the axis of Vzz holds 0.42 electrons, and the two across it 0.52 each on average. These counts move charge from anions to cations, so they compare only between sites with like neighbours, and to about 0.03 electron. In our tests such counts followed large changes of a gradient, but not always those of about 10%. In a few test crystals an s electron was worth about −19 mm/s of shift, and a p electron +1.", "The remaining notes are on the crystal's structure and ground state.", "The crystal's relaxation moved far from the starting structure."]}, "run_times": {"this_property": ["r²SCAN single point, 2 runs (48 atoms, spin-polarised): 14 s (18 k-points) and 66 s (63 k-points) on 16 vCPUs (AMD EPYC).", "r²SCAN single point with electric field gradients (48 atoms, 63 k-points, spin-polarised): 71 s on 16 vCPUs (AMD EPYC).", "r²SCAN single point (48 atoms, 63 k-points, spin-polarised): 1.8 min on 16 vCPUs (Intel Xeon).", "Together these used 69 vCPU-minutes."]}}